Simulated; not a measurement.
{"formula": "C12H16ClN3O2S", "space_group": "P-1", "property": "spin–orbit splittings at the band edges", "method": {"name": "r²SCAN with spin–orbit coupling", "program": "dft", "known_error": "In our tests on 11 semiconductors with no atom heavier than tellurium, r²SCAN's split-off energies were typically 5% under the measured ones (in Carrier and Wei, arXiv:cond-mat/0403409), while its gaps are usually too narrow, and its spin splittings have had only one test against measurement (Sakano et al., arXiv:1205.3005)."}, "notes": ["The bands, and so the gap, were made self-consistent with spin–orbit coupling, with no atom moved.", "The crystal has an inversion, which with time reversal keeps every level twofold, so no band's spins are split.", "Coordinates of k are in the reciprocal axes of the conventional cell.", "The remaining notes are on the crystal's structure and ground state.", "In a crystal of molecules, the gap in r²SCAN+rVV10 was typically 35 to 45% narrower than by G₀W₀ in our tests."], "structure": {"cell": {"a": 6.827, "b": 7.334, "c": 14.477, "alpha": 94.85, "beta": 91.39, "gamma": 114.36}, "sites": [["C", "2i", 0.0148, 0.0204, 0.2777], ["C", "2i", 0.0464, 0.9332, 0.6356], ["C", "2i", 0.0856, 0.915, 0.1227], ["C", "2i", 0.1102, 0.2997, 0.0143], ["C", "2i", 0.1141, 0.1913, 0.4306], ["C", "2i", 0.1928, 0.5682, 0.2496], ["C", "2i", 0.2328, 0.0944, 0.256], ["C", "2i", 0.2668, 0.5267, 0.1554], ["C", "2i", 0.2959, 0.7571, 0.4092], ["C", "2i", 0.3304, 0.2677, 0.4107], ["C", "2i", 0.3769, 0.7136, 0.3165], ["C", "2i", 0.3895, 0.2209, 0.3241], ["H", "2i", 0.0695, 0.6328, 0.8905], ["H", "2i", 0.0715, 0.2296, 0.4988], ["H", "2i", 0.0728, 0.6301, 0.2408], ["H", "2i", 0.1115, 0.4262, 0.28], ["H", "2i", 0.2141, 0.9914, 0.62], ["H", "2i", 0.1841, 0.8268, 0.3993], ["H", "2i", 0.2238, 0.8405, 0.0091], ["H", "2i", 0.2107, 0.6183, 0.4414], ["H", "2i", 0.3488, 0.6676, 0.1239], ["H", "2i", 0.3838, 0.4613, 0.162], ["H", "2i", 0.4273, 0.8592, 0.4581], ["H", "2i", 0.455, 0.3629, 0.4627], ["H", "2i", 0.4537, 0.6798, 0.9636], ["H", "2i", 0.4601, 0.8541, 0.285], ["H", "2i", 0.4858, 0.8379, 0.8958], ["H", "2i", 0.4952, 0.6505, 0.3269], ["O", "2i", 0.2866, 0.3255, 0.9846], ["O", "2i", 0.38, 0.7532, 0.9363], ["N", "2i", 0.083, 0.3871, 0.0952], ["N", "2i", 0.0803, 0.8282, 0.0358], ["N", "2i", 0.2688, 0.0324, 0.1685], ["S", "2i", 0.1489, 0.1279, 0.8185], ["Cl", "2i", 0.3411, 0.6786, 0.6995]], "relaxed_in": "r²SCAN+rVV10", "starting_structure": "a measured one from the Crystallography Open Database"}, "values": {"r²SCAN_gap_without_the_coupling_eV": 3.5, "r²SCAN_gap_with_the_coupling_eV": 3.5, "valence_top_at": "zone-boundary point k = (0, 0.5, 0)", "conduction_bottom_at": "Γ", "valence_spin_splitting_meV": 0, "valence_spin_splitting_coefficient_α_eV_Å": 0, "conduction_spin_splitting_meV": 0, "conduction_spin_splitting_coefficient_α_eV_Å": 0}, "ground_state": {"method": "r²SCAN+rVV10", "program": "dft", "energy_above_hull_meV_per_atom": 173, "magnetic_order": "none"}, "notes_on_the_results": {"notes": ["Without the coupling, neither edge is a threefold level that lies clear of the other bands, so no split-off energy is given.", "The remaining notes are on the crystal's structure and ground state.", "Its volume ends 8% smaller than in the measured structure from which it began. The calculation leaves out thermal and zero-point expansion."]}, "run_times": {"this_property": ["r²SCAN single point, 2 runs (70 atoms): 11 s (18 k-points) and 40 s (72 k-points) on 16 vCPUs (Intel Xeon).", "r²SCAN single point with band energies, 4 runs (70 atoms, 18 k-points): from 16 s (bands at 15 k-points) to 78 s (bands at 71 k-points) on 16 vCPUs (Intel Xeon), summing to 2.2 min.", "r²SCAN+SOC single point with band energies (70 atoms, 18 k-points, with a search for the band edges over many further k-points): 46 s on 16 vCPUs (Intel Xeon).", "Together these used 62 vCPU-minutes."]}}